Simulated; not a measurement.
{"formula": "BaCu2SnSe3S", "space_group": "P1", "property": "orbital make-up of the electronic states", "method": {"name": "r²SCAN+rVV10, with Löwdin's projections of the states", "program": "our DFT code", "known_error": "In our tests on 61 crystals, our DFT code and VASP agreed within 0.05 eV on a centre and 1 point on a share nine times in ten, but another choice of orbitals often changes a share by 10 to 60% of itself, and typically moves a centre by 0.1 eV, or by 0.3 for an early metal's d and 0.7 for a metal's p."}, "notes": ["Our DFT code projects the states on free atoms' orbitals, made orthogonal by Löwdin's method, and our own script averages over energy, so counts and shares are approximate.", "A shell's centre is the mean energy of the middle 80% of its filled states, over all its element's atoms, and its marks are the means around their 10% and 90% points. Its count includes its share of the bonds, so a formally empty shell has one too.", "Energies are from the valence-band top, and states are counted down to −12 eV, or −17 for Ba 5p, Sn 5s, Sn 5p, Se 4p and S 3p. A shell may have gaps between its marks, so its centre is a mean and needn't be a level. Weight in a distant band can pull a mark far out, and the centre too.", "The shares of the highest filled and the lowest empty state are means over any states that are degenerate with them. Those within 0.3 eV can differ, since a flatter band nearby can outweigh that state.", "The rest of the states lies in shells that aren't named, such as most elements' outer s, or in no orbital, as between the atoms. At the lowest empty state it is so large that the named shells are a poor description. Most metals' empty p shells aren't projected on, so their neighbours' counts and shares take in part of that weight.", "The empty d shell of Ba is projected on for the shares, and not for the counts.", "The d shell of Ba is wide enough to take in part of the neighbours' states, so its weight in the filled states can be too high.", "These states are calculated without spin–orbit coupling, which would split Ba 5p, Se 4p and Sn 5p.", "The remaining notes are on the crystal's structure and ground state.", "r²SCAN+rVV10 puts Cu's and Ag's filled d levels too high, so such a compound's gap is typically 0.6 to 1.1 eV too narrow, and can close."], "caution": "The crystal's structure or ground state is in some doubt; see the notes after the results.", "structure": {"cell": {"a": 6.521, "b": 6.429, "c": 6.501, "alpha": 60.07, "beta": 60.65, "gamma": 78.35}, "sites": [["Ba", "1a", 0, 0, 0], ["Cu", "1a", 0.3842, 0.7871, 0.3246], ["Cu", "1a", 0.6174, 0.2176, 0.5267], ["Sn", "1a", 0.4935, 0.4871, 1.0019], ["Se", "1a", 0.1437, 0.4969, 0.4133], ["Se", "1a", 0.4964, 0.8526, 0.582], ["Se", "1a", 0.8414, 0.4907, 0.0769], ["S", "1a", 0.4998, 0.1378, 0.9413]], "relaxed_in": "r²SCAN+rVV10", "starting_structure": "a calculated one from the Open Quantum Materials Database"}, "values": {"filled_shells": {"Ba 5p": {"electrons_per_atom": 6.0, "centre_eV": -13.03, "lower_mark_eV": -13.8, "upper_mark_eV": -12.4}, "Cu 3d": {"electrons_per_atom": 9.8, "centre_eV": -1.78, "lower_mark_eV": -3.4, "upper_mark_eV": -0.7}, "Sn 5s": {"electrons_per_atom": 1.3, "centre_eV": -8.5, "lower_mark_eV": -14.1, "upper_mark_eV": -4.6}, "Sn 5p": {"electrons_per_atom": 2.1, "centre_eV": null, "lower_mark_eV": null, "upper_mark_eV": -2.0}, "Se 4p": {"electrons_per_atom": 4.8, "centre_eV": -2.91, "lower_mark_eV": -5.2, "upper_mark_eV": -0.8}, "S 3p": {"electrons_per_atom": 4.9, "centre_eV": -3.73, "lower_mark_eV": -6.0, "upper_mark_eV": -0.9}}, "shares_within_0.3_eV_of_the_valence_band_top_percent": {"Cu 3d": 47, "Se 4p": 34, "S 3p": 11, "Sn 5p": 2, "Ba 5d": 2, "the rest": 4}, "shares_within_0.3_eV_of_the_conduction_band_bottom_percent": {"Se 4p": 30, "Sn 5s": 21, "S 3p": 7, "Ba 5d": 7, "Cu 3d": 4, "Sn 5p": 1, "the rest": 31}, "shares_of_the_highest_filled_state_percent": {"Se 4p": 42, "Cu 3d": 39, "S 3p": 14, "Ba 5d": 1, "the rest": 4}, "shares_of_the_lowest_empty_state_percent": {"Se 4p": 24, "Sn 5s": 16, "Ba 5d": 6, "S 3p": 4, "Cu 3d": 3, "Sn 5p": 1, "the rest": 46}}, "ground_state": {"method": "r²SCAN+rVV10", "program": "our DFT code", "energy_above_hull_meV_per_atom": 35, "magnetic_order": "none"}, "repeats": [{"of": "the analysis of the shells", "report": ["Where the record gives no value, any figure that this repeat has for it isn't a value either.", "Our own script projected VASP's r²SCAN+rVV10 states of our DFT code's structure on free atoms' orbitals, made orthogonal by Löwdin's method, so counts and shares are approximate.", "Filled states per atom, of the shells that this analysis covers, with their centre, and in brackets their mean energies around the 10% and the 90% mark: Ba 5p, 6.0 electrons at −13.02 eV (−13.84 to −12.44); Cu 3d, 9.8 electrons at −1.78 eV (−3.39 to −0.75); Sn 5s, 1.3 electrons at −8.48 eV (−14.13 to −4.46); Sn 5p, 2.1 electrons at −5.86 eV (−13.53 to −1.95); Se 4p, 4.8 electrons at −2.91 eV (−5.27 to −0.78); S 3p, 4.9 electrons at −3.74 eV (−6.00 to −0.95).", "Energies are from the valence-band top, and states are counted down to −12 eV, or −17 for Ba 5p, Sn 5s, Sn 5p, Se 4p and S 3p. A shell may have gaps between its marks, and a little weight in a distant band can pull either one far out.", "The highest energy at which Ba 5p holds most of the states is −12.25 eV, and the next band begins 4.40 eV above that."]}, {"of": "the analysis of the band edges", "report": ["Where the record gives no value, any figure that this repeat has for it isn't a value either.", "Our own script projected VASP's r²SCAN+rVV10 states of our DFT code's structure on free atoms' orbitals, made orthogonal by Löwdin's method, so counts and shares are approximate.", "States within 0.3 eV of the valence-band top: 47% Cu 3d, 34% Se 4p, 11% S 3p, 2% Sn 5p, 2% Ba 5d and 5% in other orbitals. The highest filled state itself is 42% Se 4p, 39% Cu 3d, 14% S 3p, 1% Ba 5d and 4% in other orbitals.", "States within 0.3 eV of the conduction-band bottom: 29% Se 4p, 21% Sn 5s, 7% S 3p, 6% Ba 5d, 4% Cu 3d, 1% Sn 5p and 32% in other orbitals. The lowest empty state itself is 23% Se 4p, 17% Sn 5s, 6% Ba 5d, 4% S 3p, 3% Cu 3d, 1% Sn 5p and 46% in other orbitals.", "The analysis covers only Ba 5d, Cu 3d, Sn 5s, Sn 5p, Se 4p and S 3p, so any other shell, such as the s of Ba and Cu, counts among the other orbitals, however large its part."]}], "notes_on_the_results": {"notes": ["Part of Sn 5p lies far down, among the s bands, which pull its lower mark down to −13.5 eV, and can pull its centre too, which comes out at −5.87 eV, so neither is given as a value.", "The highest energy at which Ba 5p holds most of the states is −12.23 eV, and the next band begins 4.40 eV above that.", "The remaining notes are on the crystal's structure and ground state.", "The crystal's relaxation moved far from the starting structure."]}, "run_times": {"this_property": ["Our DFT code, r²SCAN+rVV10 single point with density of states, 2 runs (8 atoms, 180 k-points, 1,210-point k-mesh for the density of states): 86 s to 1.8 min each on 16 vCPUs (AMD EPYC).", "Of these, the runs added for the analysis of the shells (methods run: r²SCAN+rVV10) used 23 vCPU-minutes.", "Of these, the runs added for the analysis of the band edges (methods run: r²SCAN+rVV10) used 29 vCPU-minutes.", "A calculation may also rest on runs that weren't added for it."]}}